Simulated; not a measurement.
{"material": "amorphous Hf₀.₉Sm₀.₁O₁.₉₅ on 4H-SiC", "family": "amorphous insulators on GaN and silicon carbide", "design": {"channel": "4H-SiC", "host": "Hf", "guest": "Sm", "share": 0.1, "nitrogen": 0}, "what": "one periodic stack of amorphous Hf₀.₉Sm₀.₁O₁.₉₅ and 4H-SiC(0001), with two interfaces", "formula": "Hf32Sm4C120H24O82Si120", "method": "Quenched from the melt with the learned potential PET-MAD, and partly relaxed in r²SCAN (our DFT code) with the channel's inner planes held. The barriers use this stack's line-up, HSE06 edges for the channel, and dielectric-dependent PBE0 edges for the vibrating glass. The channel is two mirrored halves, whose backs are capped with hydrogen and face each other across a gap.", "check_against_measurements": {"summary": "Barriers for holes were compared with 18 photoemission values from three groups, mostly of simple oxides on GaN. A change of insulator within one group's values was 0.63 eV off, against 1.03 eV for predicting no change, but among the metal oxides alone it was hardly better than predicting no change. Barriers for electrons failed the same check (1.6 eV off, no better than no change), and oxynitrides, the interface's own dipole and the other properties are unchecked.", "properties": {"barrier for holes": {"bar": "missed, with an error in a change of 0.63 eV, where 0.5 was allowed and predicting no change gives 1.03", "least_change_taken_as_resolved": "0.65 eV"}}, "failed": {"barrier for electrons": "an error in a change of 1.63 eV, against a bar of 0.50 and 1.60 for predicting no change"}}, "known_limit": "Against 12 measured cases on GaN and SiC, ten of this method's conduction edges were within about 0.8 eV, as often high as low. MgO's was about 3 eV too low, and that of an oxide of Al and Ti 1.5 eV too high. So a change in the barrier for electrons between insulators was no better than predicting none. Where our DFT code holds a lanthanide's 4f shell in the core, it uses pslibrary's PAW files with an added f projector. That projector was set by agreement with VASP, so a repeat in VASP isn't wholly independent.", "caveats": ["The learned potential treated Sm as Y. DFT has Sm with its 4f shell in the core, so the edges leave out any 4f levels.", "By our own rule, a cell is partly crystallised if its cations' strongest Bragg peak is over half a perfect crystal's. Glassy ones have 0.15 to 0.4 of it, and some lie between.", "The hybrid's gaps of these glasses can miss those of real films by about 2 eV either way. Silica's is 9.9 eV against a measured 8.9 (Afanas'ev and Stesmans, 2000), and MgO's barriers on GaN are 2.3 eV for holes and 0.1 for electrons, against a measured 1.2 and 2.8 (Supardan and colleagues, 2019)."], "against_photoemission": "This very pair wasn't compared. In the check's HfO₂ on 4H-SiC, the insulator's conduction edge over the channel's valence edge is 0.23 eV above one group's measured value, and the barrier for holes is 0.57 eV above one group's measured value. This design may miss by another amount.", "quench_ps": 13.8, "partly_crystallised": false, "strongest_bragg_peak_of_the_cations": 0.225, "barriers_ev": {"electrons": 0.976, "holes": 2.125}, "r2scan_gap_at_one_k_point_ev": 2.532, "largest_force_left_ev_angstrom": 0.073, "structure_from_learned_potential": {"lattice_angstrom": [[9.228, 5.328, 0.0], [-9.228, 5.328, 0.0], [0.0, 0.0, 46.008]], "sites_fractional": [["Si", 0.9979, 0.5029, 0.596], ["Si", 0.1631, 0.8347, 0.5974], ["Si", 0.9978, 0.9987, 0.598], ["Si", 0.1622, 0.3374, 0.5972], ["Si", 0.3266, 0.669, 0.5953], ["Si", 0.3294, 0.1691, 0.5953], ["Si", 0.4973, 0.5039, 0.5963], ["Si", 0.6637, 0.8353, 0.5948], ["Si", 0.5012, 0.0042, 0.5948], ["Si", 0.6666, 0.3399, 0.5962], ["Si", 0.8327, 0.6696, 0.5971], ["Si", 0.8354, 0.1724, 0.5942], ["C", 0.1631, 0.6692, 0.582], ["C", 0.3325, 0.0025, 0.5828], ["C", 0.1629, 0.1692, 0.5832], ["C", 0.331, 0.5024, 0.5826], ["C", 0.4969, 0.8352, 0.5819], ["C", 0.4982, 0.3372, 0.5826], ["C", 0.665, 0.6686, 0.5827], ["C", 0.832, 0.0013, 0.5824], ["C", 0.6667, 0.1723, 0.5819], ["C", 0.8319, 0.5033, 0.5825], ["C", 0.9976, 0.8341, 0.5826], ["C", 0.0001, 0.338, 0.5816], ["Si", 0.1657, 0.6671, 0.5411], ["Si", 0.3328, 0.0001, 0.5413], ["Si", 0.1656, 0.1669, 0.5416], ["Si", 0.3328, 0.5, 0.5413], ["Si", 0.4993, 0.8336, 0.5408], ["Si", 0.4996, 0.3341, 0.5412], ["Si", 0.6666, 0.6669, 0.5412], ["Si", 0.8336, 0.9999, 0.5412], ["Si", 0.6667, 0.168, 0.5408], ["Si", 0.8333, 0.5008, 0.5413], ["Si", 0.9994, 0.8332, 0.5416], ["Si", 0.0005, 0.3344, 0.5409], ["C", 0.1667, 0.5, 0.5273], ["C", 0.3333, 0.8333, 0.5273], ["C", 0.1667, 1.0, 0.5273], ["C", 0.3333, 0.3333, 0.5273], ["C", 0.5, 0.6667, 0.5273], ["C", 0.5, 0.1667, 0.5273], ["C", 0.6667, 0.5, 0.5273], ["C", 0.8333, 0.8333, 0.5273], ["C", 0.6667, 1.0, 0.5273], ["C", 0.8333, 0.3333, 0.5273], ["C", 0.0, 0.6667, 0.5273], ["C", 0.0, 0.1667, 0.5273], ["Si", 0.1667, 0.5, 0.4862], ["Si", 0.3333, 0.8333, 0.4862], ["Si", 0.1667, 1.0, 0.4862], ["Si", 0.3333, 0.3333, 0.4862], ["Si", 0.5, 0.6667, 0.4862], ["Si", 0.5, 0.1667, 0.4862], ["Si", 0.6667, 0.5, 0.4862], ["Si", 0.8333, 0.8333, 0.4862], ["Si", 0.6667, 1.0, 0.4862], ["Si", 0.8333, 0.3333, 0.4862], ["Si", 0.0, 0.6667, 0.4862], ["Si", 0.0, 0.1667, 0.4862], ["C", 0.1667, 0.6667, 0.4725], ["C", 0.3333, 0.0, 0.4725], ["C", 0.1667, 0.1667, 0.4725], ["C", 0.3333, 0.5, 0.4725], ["C", 0.5, 0.8333, 0.4725], ["C", 0.5, 0.3333, 0.4725], ["C", 0.6667, 0.6667, 0.4725], ["C", 0.8333, 0.0, 0.4725], ["C", 0.6667, 0.1667, 0.4725], ["C", 0.8333, 0.5, 0.4725], ["C", 0.0, 0.8333, 0.4725], ["C", 0.0, 0.3333, 0.4725], ["Si", 0.1667, 0.6667, 0.4314], ["Si", 0.3333, 0.0, 0.4314], ["Si", 0.1667, 0.1667, 0.4314], ["Si", 0.3333, 0.5, 0.4314], ["Si", 0.5, 0.8333, 0.4314], ["Si", 0.5, 0.3333, 0.4314], ["Si", 0.6667, 0.6667, 0.4314], ["Si", 0.8333, 0.0, 0.4314], ["Si", 0.6667, 0.1667, 0.4314], ["Si", 0.8333, 0.5, 0.4314], ["Si", 0.0, 0.8333, 0.4314], ["Si", 0.0, 0.3333, 0.4314], ["C", 1.0, 0.5, 0.4179], ["C", 0.1667, 0.8333, 0.4179], ["C", 0.0, 0.0, 0.4179], ["C", 0.1667, 0.3333, 0.4179], ["C", 0.3333, 0.6667, 0.4179], ["C", 0.3333, 0.1667, 0.4179], ["C", 0.5, 0.5, 0.4179], ["C", 0.6667, 0.8333, 0.4179], ["C", 0.5, 1.0, 0.4179], ["C", 0.6667, 0.3333, 0.4179], ["C", 0.8333, 0.6667, 0.4179], ["C", 0.8333, 0.1667, 0.4179], ["Si", 1.0, 0.5, 0.3767], ["Si", 0.1667, 0.8333, 0.3767], ["Si", 0.0, 0.0, 0.3767], ["Si", 0.1667, 0.3333, 0.3767], ["Si", 0.3333, 0.6667, 0.3767], ["Si", 0.3333, 0.1667, 0.3767], ["Si", 0.5, 0.5, 0.3767], ["Si", 0.6667, 0.8333, 0.3767], ["Si", 0.5, 1.0, 0.3767], ["Si", 0.6667, 0.3333, 0.3767], ["Si", 0.8333, 0.6667, 0.3767], ["Si", 0.8333, 0.1667, 0.3767], ["C", 0.1667, 0.6667, 0.363], ["C", 0.3333, 0.0, 0.363], ["C", 0.1667, 0.1667, 0.363], ["C", 0.3333, 0.5, 0.363], ["C", 0.5, 0.8333, 0.363], ["C", 0.5, 0.3333, 0.363], ["C", 0.6667, 0.6667, 0.363], ["C", 0.8333, 0.0, 0.363], ["C", 0.6667, 0.1667, 0.363], ["C", 0.8333, 0.5, 0.363], ["C", 0.0, 0.8333, 0.363], ["C", 0.0, 0.3333, 0.363], ["H", 0.1667, 0.6667, 0.3398], ["H", 0.3333, 0.0, 0.3398], ["H", 0.1667, 0.1667, 0.3398], ["H", 0.3333, 0.5, 0.3398], ["H", 0.5, 0.8333, 0.3398], ["H", 0.5, 0.3333, 0.3398], ["H", 0.6667, 0.6667, 0.3398], ["H", 0.8333, 0.0, 0.3398], ["H", 0.6667, 0.1667, 0.3398], ["H", 0.8333, 0.5, 0.3398], ["H", 0.0, 0.8333, 0.3398], ["H", 0.0, 0.3333, 0.3398], ["Si", 0.0026, 0.502, 0.9987], ["Si", 0.1705, 0.8354, 0.9994], ["Si", 0.9999, 0.0004, 0.0001], ["Si", 0.1718, 0.3333, 0.999], ["Si", 0.3334, 0.6658, 0.0001], ["Si", 0.3355, 0.1675, 0.0007], ["Si", 0.5032, 0.5011, 0.9988], ["Si", 0.6696, 0.836, 0.0007], ["Si", 0.5027, 0.9984, 0.0012], ["Si", 0.6704, 0.3359, 0.0007], ["Si", 0.8366, 0.6668, 0.0006], ["Si", 0.8328, 0.1665, 0.001], ["C", 0.1679, 0.6678, 0.0132], ["C", 0.3361, 0.0013, 0.0136], ["C", 0.1685, 0.1664, 0.0135], ["C", 0.3365, 0.5004, 0.013], ["C", 0.501, 0.8319, 0.0141], ["C", 0.5019, 0.335, 0.0133], ["C", 0.6679, 0.6673, 0.0131], ["C", 0.8343, 0.0011, 0.0145], ["C", 0.6672, 0.1674, 0.0141], ["C", 0.8368, 0.5005, 0.0141], ["C", 0.0034, 0.8349, 0.0132], ["C", 0.0032, 0.3343, 0.0123], ["Si", 0.1664, 0.6667, 0.0544], ["Si", 0.3335, 0.0001, 0.0548], ["Si", 0.1669, 0.1667, 0.0546], ["Si", 0.3341, 0.5001, 0.0544], ["Si", 0.5, 0.8329, 0.055], ["Si", 0.5002, 0.3339, 0.0547], ["Si", 0.6664, 0.6665, 0.0545], ["Si", 0.8334, 0.0001, 0.0551], ["Si", 0.6667, 0.1668, 0.055], ["Si", 0.8343, 0.5001, 0.0548], ["Si", 0.0008, 0.8336, 0.0545], ["Si", 0.0009, 0.3338, 0.0541], ["C", 0.1667, 0.5, 0.0683], ["C", 0.3333, 0.8333, 0.0683], ["C", 0.1667, 1.0, 0.0683], ["C", 0.3333, 0.3333, 0.0683], ["C", 0.5, 0.6667, 0.0683], ["C", 0.5, 0.1667, 0.0683], ["C", 0.6667, 0.5, 0.0683], ["C", 0.8333, 0.8333, 0.0683], ["C", 0.6667, 1.0, 0.0683], ["C", 0.8333, 0.3333, 0.0683], ["C", 0.0, 0.6667, 0.0683], ["C", 0.0, 0.1667, 0.0683], ["Si", 0.1667, 0.5, 0.1095], ["Si", 0.3333, 0.8333, 0.1095], ["Si", 0.1667, 1.0, 0.1095], ["Si", 0.3333, 0.3333, 0.1095], ["Si", 0.5, 0.6667, 0.1095], ["Si", 0.5, 0.1667, 0.1095], ["Si", 0.6667, 0.5, 0.1095], ["Si", 0.8333, 0.8333, 0.1095], ["Si", 0.6667, 1.0, 0.1095], ["Si", 0.8333, 0.3333, 0.1095], ["Si", 0.0, 0.6667, 0.1095], ["Si", 0.0, 0.1667, 0.1095], ["C", 0.1667, 0.6667, 0.1232], ["C", 0.3333, 0.0, 0.1232], ["C", 0.1667, 0.1667, 0.1232], ["C", 0.3333, 0.5, 0.1232], ["C", 0.5, 0.8333, 0.1232], ["C", 0.5, 0.3333, 0.1232], ["C", 0.6667, 0.6667, 0.1232], ["C", 0.8333, 0.0, 0.1232], ["C", 0.6667, 0.1667, 0.1232], ["C", 0.8333, 0.5, 0.1232], ["C", 0.0, 0.8333, 0.1232], ["C", 0.0, 0.3333, 0.1232], ["Si", 0.1667, 0.6667, 0.1642], ["Si", 0.3333, 0.0, 0.1642], ["Si", 0.1667, 0.1667, 0.1642], ["Si", 0.3333, 0.5, 0.1642], ["Si", 0.5, 0.8333, 0.1642], ["Si", 0.5, 0.3333, 0.1642], ["Si", 0.6667, 0.6667, 0.1642], ["Si", 0.8333, 0.0, 0.1642], ["Si", 0.6667, 0.1667, 0.1642], ["Si", 0.8333, 0.5, 0.1642], ["Si", 0.0, 0.8333, 0.1642], ["Si", 0.0, 0.3333, 0.1642], ["C", 1.0, 0.5, 0.1777], ["C", 0.1667, 0.8333, 0.1777], ["C", 0.0, 0.0, 0.1777], ["C", 0.1667, 0.3333, 0.1777], ["C", 0.3333, 0.6667, 0.1777], ["C", 0.3333, 0.1667, 0.1777], ["C", 0.5, 0.5, 0.1777], ["C", 0.6667, 0.8333, 0.1777], ["C", 0.5, 1.0, 0.1777], ["C", 0.6667, 0.3333, 0.1777], ["C", 0.8333, 0.6667, 0.1777], ["C", 0.8333, 0.1667, 0.1777], ["Si", 1.0, 0.5, 0.2189], ["Si", 0.1667, 0.8333, 0.2189], ["Si", 0.0, 0.0, 0.2189], ["Si", 0.1667, 0.3333, 0.2189], ["Si", 0.3333, 0.6667, 0.2189], ["Si", 0.3333, 0.1667, 0.2189], ["Si", 0.5, 0.5, 0.2189], ["Si", 0.6667, 0.8333, 0.2189], ["Si", 0.5, 1.0, 0.2189], ["Si", 0.6667, 0.3333, 0.2189], ["Si", 0.8333, 0.6667, 0.2189], ["Si", 0.8333, 0.1667, 0.2189], ["C", 0.1667, 0.6667, 0.2326], ["C", 0.3333, 0.0, 0.2326], ["C", 0.1667, 0.1667, 0.2326], ["C", 0.3333, 0.5, 0.2326], ["C", 0.5, 0.8333, 0.2326], ["C", 0.5, 0.3333, 0.2326], ["C", 0.6667, 0.6667, 0.2326], ["C", 0.8333, 0.0, 0.2326], ["C", 0.6667, 0.1667, 0.2326], ["C", 0.8333, 0.5, 0.2326], ["C", 0.0, 0.8333, 0.2326], ["C", 0.0, 0.3333, 0.2326], ["H", 0.1667, 0.6667, 0.2559], ["H", 0.3333, 0.0, 0.2559], ["H", 0.1667, 0.1667, 0.2559], ["H", 0.3333, 0.5, 0.2559], ["H", 0.5, 0.8333, 0.2559], ["H", 0.5, 0.3333, 0.2559], ["H", 0.6667, 0.6667, 0.2559], ["H", 0.8333, 0.0, 0.2559], ["H", 0.6667, 0.1667, 0.2559], ["H", 0.8333, 0.5, 0.2559], ["H", 0.0, 0.8333, 0.2559], ["H", 0.0, 0.3333, 0.2559], ["O", 0.7206, 0.9348, 0.8473], ["O", 0.8248, 0.9991, 0.6849], ["O", 0.3333, 0.8552, 0.7486], ["Hf", 0.9611, 0.6554, 0.7208], ["Hf", 0.0551, 0.9185, 0.8829], ["Hf", 0.039, 0.2288, 0.8805], ["O", 0.6026, 0.0106, 0.7932], ["O", 0.4031, 0.6186, 0.7857], ["Hf", 0.2591, 0.4156, 0.7671], ["O", 0.3345, 0.7239, 0.8556], ["O", 0.1889, 0.9292, 0.8503], ["O", 0.1655, 0.397, 0.8501], ["Hf", 0.3183, 0.5508, 0.8755], ["Hf", 0.7088, 0.1136, 0.8327], ["O", 0.998, 0.0449, 0.9056], ["O", 0.3345, 0.6675, 0.9645], ["O", 0.8416, 0.1872, 0.7398], ["Hf", 0.1866, 0.7461, 0.8374], ["O", 0.8669, 0.8082, 0.8608], ["O", 0.339, 0.167, 0.9639], ["O", 0.7596, 0.7257, 0.9117], ["O", 0.8181, 0.3023, 0.8055], ["O", 0.4983, 0.5139, 0.6332], ["O", 0.6717, 0.8498, 0.9647], ["Hf", 0.1728, 0.8907, 0.7666], ["O", 0.863, 0.7453, 0.6973], ["O", 0.8269, 0.4699, 0.9161], ["Hf", 0.3369, 0.3273, 0.9359], ["Hf", 0.4891, 0.1658, 0.6565], ["Hf", 0.6935, 0.5255, 0.6644], ["O", 0.8207, 0.6706, 0.81], ["O", 0.9977, 0.9902, 0.6328], ["O", 0.8097, 0.4745, 0.6912], ["O", 0.1604, 0.3508, 0.6328], ["O", 0.1966, 0.3331, 0.9639], ["O", 0.8186, 0.16, 0.9651], ["Hf", 0.707, 0.55, 0.9327], ["Hf", 0.0969, 0.4924, 0.6664], ["Hf", 0.4676, 0.6671, 0.6578], ["O", 0.8377, 0.174, 0.6297], ["O", 0.6784, 0.3417, 0.9653], ["O", 0.9857, 0.0043, 0.9652], ["Hf", 0.6684, 0.7771, 0.8785], ["O", 0.9005, 0.103, 0.8033], ["Hf", 0.7197, 0.8237, 0.7086], ["O", 0.1628, 0.5494, 0.9019], ["O", 0.2402, 0.3457, 0.9009], ["O", 0.4749, 0.6535, 0.9073], ["O", 0.8315, 0.6596, 0.9657], ["O", 0.1247, 0.1261, 0.686], ["O", 0.5229, 0.3885, 0.9099], ["O", 0.0207, 0.5553, 0.8252], ["O", 0.5665, 0.1797, 0.7347], ["Sm", 0.0875, 0.915, 0.6672], ["O", 0.8941, 0.2385, 0.8543], ["O", 0.0643, 0.9478, 0.7979], ["O", 0.5067, 0.4911, 0.9621], ["Hf", 0.4763, 0.2213, 0.8808], ["O", 0.6462, 0.8348, 0.6313], ["O", 0.6732, 0.9277, 0.9105], ["O", 0.4601, 0.4241, 0.7625], ["O", 0.5066, 0.3371, 0.6783], ["O", 0.3379, 0.1154, 0.7833], ["Sm", 0.582, 0.5808, 0.8057], ["O", 0.6382, 0.4007, 0.7991], ["Hf", 0.8536, 0.0226, 0.9367], ["Sm", 0.291, 0.3123, 0.6648], ["Hf", 0.1236, 0.6565, 0.9304], ["Hf", 0.7689, 0.2977, 0.716], ["O", 0.3405, 0.8336, 0.9194], ["O", 0.3851, 0.2565, 0.8472], ["O", 0.8832, 0.965, 0.7377], ["O", 0.7072, 0.8218, 0.7917], ["O", 0.3204, 0.6681, 0.6311], ["Hf", 0.0231, 0.3384, 0.8152], ["Sm", 0.4532, 0.958, 0.7106], ["O", 0.0135, 0.683, 0.7665], ["O", 0.2932, 0.5161, 0.6795], ["O", 0.2808, 0.827, 0.8007], ["O", 0.0987, 0.6383, 0.6944], ["Hf", 0.3611, 0.0127, 0.9376], ["O", 0.1087, 0.8749, 0.7262], ["O", 0.5267, 0.6109, 0.8527], ["O", 0.1881, 0.8454, 0.9635], ["O", 0.563, 0.1539, 0.9178], ["O", 0.0981, 0.4478, 0.7787], ["O", 0.5007, 0.9876, 0.9654], ["O", 0.5793, 0.1469, 0.8571], ["O", 0.9026, 0.2162, 0.9143], ["Hf", 0.4961, 0.7993, 0.9363], ["O", 0.3361, 0.0143, 0.6809], ["O", 0.9627, 0.3176, 0.6912], ["O", 0.0077, 0.5089, 0.9631], ["O", 0.162, 0.8371, 0.6322], ["O", 0.5233, 0.0183, 0.6311], ["Hf", 0.7024, 0.0238, 0.6549], ["O", 0.2922, 0.0974, 0.9051], ["Hf", 0.4455, 0.8178, 0.7782], ["Hf", 0.7747, 0.0182, 0.7676], ["Hf", 0.9979, 0.1614, 0.7121], ["O", 0.063, 0.7704, 0.9062], ["O", 0.9975, 0.5013, 0.6314], ["Hf", 0.7669, 0.2792, 0.9326], ["O", 0.6578, 0.3469, 0.6323], ["O", 0.06, 0.0872, 0.8504], ["O", 0.8063, 0.4519, 0.7474], ["O", 0.6442, 0.142, 0.6825], ["O", 0.8192, 0.6583, 0.6328], ["O", 0.1735, 0.3008, 0.7326], ["O", 0.6001, 0.6309, 0.6857], ["Hf", 0.2256, 0.1306, 0.8209], ["Hf", 0.8758, 0.8924, 0.8199], ["O", 0.1977, 0.2843, 0.8012], ["Hf", 0.5189, 0.2793, 0.767], ["Hf", 0.8638, 0.5154, 0.7934], ["O", 0.544, 0.844, 0.6839], ["O", 0.595, 0.8665, 0.7415], ["O", 0.3335, 0.1746, 0.6316]]}, "structure_after_r2scan": {"lattice_angstrom": [[9.228, 5.328, 0.0], [-9.228, 5.328, 0.0], [0.0, 0.0, 46.008]], "sites_fractional": [["Si", 0.998, 0.5011, 0.5958], ["Si", 0.1647, 0.8332, 0.5964], ["Si", 0.9973, 0.9978, 0.597], ["Si", 0.1622, 0.3354, 0.5974], ["Si", 0.3273, 0.6671, 0.5949], ["Si", 0.3295, 0.1683, 0.5947], ["Si", 0.4977, 0.5015, 0.5959], ["Si", 0.6633, 0.8335, 0.5946], ["Si", 0.5006, 0.0016, 0.5943], ["Si", 0.6658, 0.337, 0.5955], ["Si", 0.8336, 0.6685, 0.597], ["Si", 0.834, 0.1692, 0.5944], ["C", 0.1635, 0.667, 0.5817], ["C", 0.333, 0.0018, 0.5823], ["C", 0.163, 0.1683, 0.5829], ["C", 0.3311, 0.5005, 0.5826], ["C", 0.4968, 0.8333, 0.5816], ["C", 0.4983, 0.3356, 0.5821], ["C", 0.6658, 0.6674, 0.5828], ["C", 0.8312, 0.9997, 0.5821], ["C", 0.6665, 0.1701, 0.5817], ["C", 0.832, 0.5019, 0.5825], ["C", 0.9981, 0.8329, 0.5823], ["C", 0.9992, 0.3354, 0.5819], ["Si", 0.1658, 0.6665, 0.541], ["Si", 0.333, 0.0, 0.5411], ["Si", 0.1656, 0.167, 0.5415], ["Si", 0.3327, 0.4995, 0.5413], ["Si", 0.4992, 0.8332, 0.5407], ["Si", 0.4997, 0.334, 0.541], ["Si", 0.6669, 0.6668, 0.5412], ["Si", 0.8332, 0.9996, 0.5411], ["Si", 0.6667, 0.1677, 0.5408], ["Si", 0.8334, 0.5006, 0.5412], ["Si", 0.9993, 0.8328, 0.5414], ["Si", 0.0003, 0.3338, 0.541], ["C", 0.1667, 0.5, 0.5273], ["C", 0.3333, 0.8333, 0.5273], ["C", 0.1667, 1.0, 0.5273], ["C", 0.3333, 0.3333, 0.5273], ["C", 0.5, 0.6667, 0.5273], ["C", 0.5, 0.1667, 0.5273], ["C", 0.6667, 0.5, 0.5273], ["C", 0.8333, 0.8333, 0.5273], ["C", 0.6667, 1.0, 0.5273], ["C", 0.8333, 0.3333, 0.5273], ["C", 0.0, 0.6667, 0.5273], ["C", 0.0, 0.1667, 0.5273], ["Si", 0.1667, 0.5, 0.4862], ["Si", 0.3333, 0.8333, 0.4862], ["Si", 0.1667, 1.0, 0.4862], ["Si", 0.3333, 0.3333, 0.4862], ["Si", 0.5, 0.6667, 0.4862], ["Si", 0.5, 0.1667, 0.4862], ["Si", 0.6667, 0.5, 0.4862], ["Si", 0.8333, 0.8333, 0.4862], ["Si", 0.6667, 1.0, 0.4862], ["Si", 0.8333, 0.3333, 0.4862], ["Si", 0.0, 0.6667, 0.4862], ["Si", 0.0, 0.1667, 0.4862], ["C", 0.1667, 0.6667, 0.4725], ["C", 0.3333, 0.0, 0.4725], ["C", 0.1667, 0.1667, 0.4725], ["C", 0.3333, 0.5, 0.4725], ["C", 0.5, 0.8333, 0.4725], ["C", 0.5, 0.3333, 0.4725], ["C", 0.6667, 0.6667, 0.4725], ["C", 0.8333, 0.0, 0.4725], ["C", 0.6667, 0.1667, 0.4725], ["C", 0.8333, 0.5, 0.4725], ["C", 0.0, 0.8333, 0.4725], ["C", 0.0, 0.3333, 0.4725], ["Si", 0.1667, 0.6667, 0.4314], ["Si", 0.3333, 0.0, 0.4314], ["Si", 0.1667, 0.1667, 0.4314], ["Si", 0.3333, 0.5, 0.4314], ["Si", 0.5, 0.8333, 0.4314], ["Si", 0.5, 0.3333, 0.4314], ["Si", 0.6667, 0.6667, 0.4314], ["Si", 0.8333, 0.0, 0.4314], ["Si", 0.6667, 0.1667, 0.4314], ["Si", 0.8333, 0.5, 0.4314], ["Si", 0.0, 0.8333, 0.4314], ["Si", 0.0, 0.3333, 0.4314], ["C", 1.0, 0.5, 0.4179], ["C", 0.1667, 0.8333, 0.4179], ["C", 0.0, 0.0, 0.4179], ["C", 0.1667, 0.3333, 0.4179], ["C", 0.3333, 0.6667, 0.4179], ["C", 0.3333, 0.1667, 0.4179], ["C", 0.5, 0.5, 0.4179], ["C", 0.6667, 0.8333, 0.4179], ["C", 0.5, 1.0, 0.4179], ["C", 0.6667, 0.3333, 0.4179], ["C", 0.8333, 0.6667, 0.4179], ["C", 0.8333, 0.1667, 0.4179], ["Si", 1.0, 0.5, 0.3767], ["Si", 0.1667, 0.8333, 0.3767], ["Si", 0.0, 0.0, 0.3767], ["Si", 0.1667, 0.3333, 0.3767], ["Si", 0.3333, 0.6667, 0.3767], ["Si", 0.3333, 0.1667, 0.3767], ["Si", 0.5, 0.5, 0.3767], ["Si", 0.6667, 0.8333, 0.3767], ["Si", 0.5, 1.0, 0.3767], ["Si", 0.6667, 0.3333, 0.3767], ["Si", 0.8333, 0.6667, 0.3767], ["Si", 0.8333, 0.1667, 0.3767], ["C", 0.1667, 0.6667, 0.363], ["C", 0.3333, 0.0, 0.363], ["C", 0.1667, 0.1667, 0.363], ["C", 0.3333, 0.5, 0.363], ["C", 0.5, 0.8333, 0.363], ["C", 0.5, 0.3333, 0.363], ["C", 0.6667, 0.6667, 0.363], ["C", 0.8333, 0.0, 0.363], ["C", 0.6667, 0.1667, 0.363], ["C", 0.8333, 0.5, 0.363], ["C", 0.0, 0.8333, 0.363], ["C", 0.0, 0.3333, 0.363], ["H", 0.1667, 0.6667, 0.3398], ["H", 0.3333, 0.0, 0.3398], ["H", 0.1667, 0.1667, 0.3398], ["H", 0.3333, 0.5, 0.3398], ["H", 0.5, 0.8333, 0.3398], ["H", 0.5, 0.3333, 0.3398], ["H", 0.6667, 0.6667, 0.3398], ["H", 0.8333, 0.0, 0.3398], ["H", 0.6667, 0.1667, 0.3398], ["H", 0.8333, 0.5, 0.3398], ["H", 0.0, 0.8333, 0.3398], ["H", 0.0, 0.3333, 0.3398], ["Si", 0.0013, 0.499, 0.9988], ["Si", 0.169, 0.8323, 0.999], ["Si", 0.9997, 0.9983, 0.0002], ["Si", 0.1706, 0.3316, 0.9994], ["Si", 0.3318, 0.6629, 0.0002], ["Si", 0.3345, 0.1651, 0.0002], ["Si", 0.5034, 0.4998, 0.9995], ["Si", 0.6692, 0.8334, 0.0009], ["Si", 0.5024, 0.9959, 0.0007], ["Si", 0.6699, 0.3333, 0.0004], ["Si", 0.8357, 0.6644, 0.0003], ["Si", 0.8325, 0.1638, 0.001], ["C", 0.1669, 0.6656, 0.0132], ["C", 0.3355, 0.9992, 0.0131], ["C", 0.1682, 0.1646, 0.0135], ["C", 0.336, 0.4988, 0.0133], ["C", 0.5003, 0.8296, 0.0139], ["C", 0.5014, 0.3325, 0.0131], ["C", 0.6683, 0.6658, 0.0133], ["C", 0.8341, 0.9991, 0.0145], ["C", 0.6668, 0.1652, 0.0138], ["C", 0.8358, 0.4983, 0.014], ["C", 0.0026, 0.8325, 0.013], ["C", 0.0022, 0.332, 0.0124], ["Si", 0.1662, 0.6664, 0.0544], ["Si", 0.3334, 0.9998, 0.0546], ["Si", 0.1669, 0.1662, 0.0546], ["Si", 0.334, 0.4998, 0.0545], ["Si", 0.4999, 0.8324, 0.0549], ["Si", 0.5001, 0.3333, 0.0545], ["Si", 0.6665, 0.6663, 0.0546], ["Si", 0.8333, 0.9998, 0.0551], ["Si", 0.6665, 0.1665, 0.0549], ["Si", 0.8341, 0.4997, 0.0547], ["Si", 0.0007, 0.833, 0.0544], ["Si", 0.0006, 0.3333, 0.0542], ["C", 0.1667, 0.5, 0.0683], ["C", 0.3333, 0.8333, 0.0683], ["C", 0.1667, 1.0, 0.0683], ["C", 0.3333, 0.3333, 0.0683], ["C", 0.5, 0.6667, 0.0683], ["C", 0.5, 0.1667, 0.0683], ["C", 0.6667, 0.5, 0.0683], ["C", 0.8333, 0.8333, 0.0683], ["C", 0.6667, 1.0, 0.0683], ["C", 0.8333, 0.3333, 0.0683], ["C", 0.0, 0.6667, 0.0683], ["C", 0.0, 0.1667, 0.0683], ["Si", 0.1667, 0.5, 0.1095], ["Si", 0.3333, 0.8333, 0.1095], ["Si", 0.1667, 1.0, 0.1095], ["Si", 0.3333, 0.3333, 0.1095], ["Si", 0.5, 0.6667, 0.1095], ["Si", 0.5, 0.1667, 0.1095], ["Si", 0.6667, 0.5, 0.1095], ["Si", 0.8333, 0.8333, 0.1095], ["Si", 0.6667, 1.0, 0.1095], ["Si", 0.8333, 0.3333, 0.1095], ["Si", 0.0, 0.6667, 0.1095], ["Si", 0.0, 0.1667, 0.1095], ["C", 0.1667, 0.6667, 0.1232], ["C", 0.3333, 0.0, 0.1232], ["C", 0.1667, 0.1667, 0.1232], ["C", 0.3333, 0.5, 0.1232], ["C", 0.5, 0.8333, 0.1232], ["C", 0.5, 0.3333, 0.1232], ["C", 0.6667, 0.6667, 0.1232], ["C", 0.8333, 0.0, 0.1232], ["C", 0.6667, 0.1667, 0.1232], ["C", 0.8333, 0.5, 0.1232], ["C", 0.0, 0.8333, 0.1232], ["C", 0.0, 0.3333, 0.1232], ["Si", 0.1667, 0.6667, 0.1642], ["Si", 0.3333, 0.0, 0.1642], ["Si", 0.1667, 0.1667, 0.1642], ["Si", 0.3333, 0.5, 0.1642], ["Si", 0.5, 0.8333, 0.1642], ["Si", 0.5, 0.3333, 0.1642], ["Si", 0.6667, 0.6667, 0.1642], ["Si", 0.8333, 0.0, 0.1642], ["Si", 0.6667, 0.1667, 0.1642], ["Si", 0.8333, 0.5, 0.1642], ["Si", 0.0, 0.8333, 0.1642], ["Si", 0.0, 0.3333, 0.1642], ["C", 1.0, 0.5, 0.1777], ["C", 0.1667, 0.8333, 0.1777], ["C", 0.0, 0.0, 0.1777], ["C", 0.1667, 0.3333, 0.1777], ["C", 0.3333, 0.6667, 0.1777], ["C", 0.3333, 0.1667, 0.1777], ["C", 0.5, 0.5, 0.1777], ["C", 0.6667, 0.8333, 0.1777], ["C", 0.5, 1.0, 0.1777], ["C", 0.6667, 0.3333, 0.1777], ["C", 0.8333, 0.6667, 0.1777], ["C", 0.8333, 0.1667, 0.1777], ["Si", 1.0, 0.5, 0.2189], ["Si", 0.1667, 0.8333, 0.2189], ["Si", 0.0, 0.0, 0.2189], ["Si", 0.1667, 0.3333, 0.2189], ["Si", 0.3333, 0.6667, 0.2189], ["Si", 0.3333, 0.1667, 0.2189], ["Si", 0.5, 0.5, 0.2189], ["Si", 0.6667, 0.8333, 0.2189], ["Si", 0.5, 1.0, 0.2189], ["Si", 0.6667, 0.3333, 0.2189], ["Si", 0.8333, 0.6667, 0.2189], ["Si", 0.8333, 0.1667, 0.2189], ["C", 0.1667, 0.6667, 0.2326], ["C", 0.3333, 0.0, 0.2326], ["C", 0.1667, 0.1667, 0.2326], ["C", 0.3333, 0.5, 0.2326], ["C", 0.5, 0.8333, 0.2326], ["C", 0.5, 0.3333, 0.2326], ["C", 0.6667, 0.6667, 0.2326], ["C", 0.8333, 0.0, 0.2326], ["C", 0.6667, 0.1667, 0.2326], ["C", 0.8333, 0.5, 0.2326], ["C", 0.0, 0.8333, 0.2326], ["C", 0.0, 0.3333, 0.2326], ["H", 0.1667, 0.6667, 0.2559], ["H", 0.3333, 0.0, 0.2559], ["H", 0.1667, 0.1667, 0.2559], ["H", 0.3333, 0.5, 0.2559], ["H", 0.5, 0.8333, 0.2559], ["H", 0.5, 0.3333, 0.2559], ["H", 0.6667, 0.6667, 0.2559], ["H", 0.8333, 0.0, 0.2559], ["H", 0.6667, 0.1667, 0.2559], ["H", 0.8333, 0.5, 0.2559], ["H", 0.0, 0.8333, 0.2559], ["H", 0.0, 0.3333, 0.2559], ["O", 0.7105, 0.9127, 0.8474], ["O", 0.8167, 0.9868, 0.6859], ["O", 0.3373, 0.8211, 0.7522], ["Hf", 0.9653, 0.6425, 0.7221], ["Hf", 0.0487, 0.896, 0.8826], ["Hf", 0.0373, 0.2086, 0.8813], ["O", 0.5983, 0.997, 0.7942], ["O", 0.3977, 0.5845, 0.7843], ["Hf", 0.2541, 0.3884, 0.7663], ["O", 0.3326, 0.7002, 0.8575], ["O", 0.1795, 0.904, 0.8491], ["O", 0.1669, 0.3772, 0.8506], ["Hf", 0.3191, 0.528, 0.8768], ["Hf", 0.7047, 0.0942, 0.8338], ["O", 0.9887, 0.021, 0.9057], ["O", 0.3292, 0.6608, 0.9644], ["O", 0.8323, 0.1779, 0.7393], ["Hf", 0.1805, 0.7176, 0.84], ["O", 0.8612, 0.7886, 0.8593], ["O", 0.3375, 0.1644, 0.963], ["O", 0.7618, 0.7065, 0.9106], ["O", 0.8197, 0.272, 0.8042], ["O", 0.5012, 0.5093, 0.6328], ["O", 0.6716, 0.8436, 0.9648], ["Hf", 0.1785, 0.8606, 0.7702], ["O", 0.8685, 0.7429, 0.7042], ["O", 0.8201, 0.451, 0.915], ["Hf", 0.3403, 0.3315, 0.938], ["Hf", 0.483, 0.1554, 0.6556], ["Hf", 0.6898, 0.5111, 0.6628], ["O", 0.8143, 0.6448, 0.8078], ["O", 0.9929, 0.9882, 0.6318], ["O", 0.809, 0.469, 0.6909], ["O", 0.1591, 0.3466, 0.6331], ["O", 0.1937, 0.3321, 0.9642], ["O", 0.818, 0.1529, 0.9651], ["Hf", 0.7066, 0.5339, 0.9331], ["Hf", 0.0946, 0.4822, 0.6655], ["Hf", 0.4679, 0.6596, 0.6575], ["O", 0.8306, 0.1643, 0.6299], ["O", 0.677, 0.3365, 0.9647], ["O", 0.9885, 0.0016, 0.9652], ["Hf", 0.6673, 0.7607, 0.8791], ["O", 0.8982, 0.0747, 0.8032], ["Hf", 0.7178, 0.8139, 0.7105], ["O", 0.1648, 0.5301, 0.9036], ["O", 0.2388, 0.3238, 0.9014], ["O", 0.4722, 0.635, 0.9094], ["O", 0.8301, 0.6546, 0.9654], ["O", 0.1045, 0.1039, 0.6865], ["O", 0.5176, 0.3731, 0.9108], ["O", 0.0181, 0.5298, 0.8254], ["O", 0.556, 0.16, 0.7342], ["Sm", 0.0669, 0.892, 0.6658], ["O", 0.8945, 0.2156, 0.854], ["O", 0.0573, 0.9217, 0.7979], ["O", 0.5087, 0.4925, 0.9627], ["Hf", 0.4717, 0.2072, 0.881], ["O", 0.6446, 0.8307, 0.631], ["O", 0.6714, 0.9108, 0.9104], ["O", 0.446, 0.3767, 0.7646], ["O", 0.5095, 0.3288, 0.6785], ["O", 0.336, 0.078, 0.7866], ["Sm", 0.5682, 0.539, 0.8079], ["O", 0.6408, 0.3685, 0.8002], ["Hf", 0.8516, 0.0111, 0.9372], ["Sm", 0.2842, 0.2986, 0.6683], ["Hf", 0.1296, 0.6447, 0.9308], ["Hf", 0.7584, 0.2846, 0.7146], ["O", 0.3417, 0.8243, 0.9194], ["O", 0.387, 0.2414, 0.8457], ["O", 0.8851, 0.9651, 0.7392], ["O", 0.6856, 0.7953, 0.7927], ["O", 0.3237, 0.6648, 0.6307], ["Hf", 0.0248, 0.3111, 0.8156], ["Sm", 0.4143, 0.9275, 0.7101], ["O", 0.0143, 0.6582, 0.7672], ["O", 0.2927, 0.5138, 0.6795], ["O", 0.2815, 0.7912, 0.8037], ["O", 0.1008, 0.6342, 0.6929], ["Hf", 0.3572, 0.0023, 0.9373], ["O", 0.1376, 0.8593, 0.7286], ["O", 0.523, 0.588, 0.8551], ["O", 0.1857, 0.8394, 0.963], ["O", 0.5596, 0.1417, 0.9176], ["O", 0.0917, 0.4173, 0.7785], ["O", 0.5006, 0.9825, 0.9649], ["O", 0.5791, 0.1358, 0.8574], ["O", 0.8979, 0.1996, 0.914], ["Hf", 0.4955, 0.7891, 0.9365], ["O", 0.321, 0.0148, 0.6793], ["O", 0.9556, 0.307, 0.6902], ["O", 0.0049, 0.5023, 0.9632], ["O", 0.1664, 0.8329, 0.631], ["O", 0.5202, 0.0124, 0.6305], ["Hf", 0.6968, 0.0143, 0.6554], ["O", 0.2858, 0.0653, 0.9019], ["Hf", 0.4548, 0.7911, 0.7809], ["Hf", 0.771, 0.0157, 0.7679], ["Hf", 0.9895, 0.1516, 0.7125], ["O", 0.0636, 0.7447, 0.9035], ["O", 0.9964, 0.4977, 0.6312], ["Hf", 0.7627, 0.2644, 0.9326], ["O", 0.6552, 0.3407, 0.6317], ["O", 0.0628, 0.0712, 0.8519], ["O", 0.8067, 0.4353, 0.7471], ["O", 0.6325, 0.1292, 0.682], ["O", 0.8247, 0.6582, 0.6332], ["O", 0.1789, 0.3009, 0.7284], ["O", 0.6115, 0.6305, 0.6842], ["Hf", 0.2185, 0.1025, 0.8219], ["Hf", 0.8634, 0.8634, 0.818], ["O", 0.1895, 0.253, 0.8004], ["Hf", 0.5138, 0.2407, 0.7697], ["Hf", 0.8638, 0.4882, 0.7932], ["O", 0.5361, 0.8331, 0.6841], ["O", 0.5983, 0.8492, 0.743], ["O", 0.3348, 0.1753, 0.6307]]}, "definitions": "The barrier for holes is the channel's valence edge less the insulator's, and that for electrons is the insulator's conduction edge less the channel's. By our own rule, the glass's valence edge passes over one filled level for every 20 anions, which in oxides usually puts it 0.2 to 0.7 eV under the highest, and with nitrogen can put it further. Its conduction edge passes over up to as many empty levels that are spread over fewer than ten atoms.", "run_times": ["r²SCAN and HSE06 on the channel's crystal in our DFT code (8 atoms): 8 s on 16 vCPUs (Intel Xeon).", "melt, quench and vibrations of the glass with PET-MAD, 6 runs (106 atoms): 2,158 to 2,263 s each on 4 vCPUs (AMD EPYC).", "r²SCAN relaxation of the glass in our DFT code, 6 runs (106 atoms): 263 to 581 s each on 16 vCPUs (Intel Xeon).", "levels of the glass in our DFT code, once with HSE06 and twice with dielectric-dependent PBE0, 6 runs (106 atoms): 691 to 991 s each on 16 vCPUs (Intel Xeon).", "melt and quench of the insulator on the channel with PET-MAD, 10 runs (286 atoms): 1,383 to 1,623 s each on 16 vCPUs (AMD EPYC).", "r²SCAN relaxation of the stack in our DFT code, 10 runs (382 atoms): 334 to 851 s each on 16 vCPUs (Intel Xeon)."]}